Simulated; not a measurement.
{"fragment": "CoCl", "formula": "CoCl", "face": "CoSi(100)", "about": "Part of a network of reactions for the thermal atomic layer deposition of CoSi on itself. The slab was cut from the crystal at rev-vdW-DF2's lattice (a = 4.419 Å), and is 7.5 Å thick, with its lowest 50% of atoms held and Co and Si outermost. In rev-vdW-DF2 it had the lowest surface energy, by only 1 to 3%, of 29 endings of 6 low-index faces that aren't polar, each in its smallest cell, at chemical potentials midway between those of the film's equilibria with its two neighbouring solids. In rev-vdW-DF2's tests of this slab with Cl, CO and an adatom, a finer k-mesh than the energies' moved an energy of adsorption by up to 0.008 eV (0.5%), a wider cell (where the site was the same) by 0.005 eV (0.3%), and more held layers by 0.01 eV (0.7%), where the percentages are of those energies' mean size. The clean slab has no moment in rev-vdW-DF2, but r²SCAN+rVV10 has a magnetic state that is 20 meV an atom lower, which isn't used.", "method": "Plane-wave PAW DFT. rev-vdW-DF2 made the structures and vibrations, from starts that learned potentials proposed, and r²SCAN+rVV10, optB88-vdW and RPBE are single points on those structures. optB88-vdW is close kin to rev-vdW-DF2, so their agreement shows little, and RPBE has no dispersion, so it binds large fragments too weakly. A star marks what is adsorbed. Each fragment is alone in its cell on a clean face, where a film that grows is crowded and rough. Energies are electronic, with no zero-point energy unless they say so. The slab is Co48Si48, with its lowest 48 atoms held, in a cell of 1.17 nm² by 22.5 Å, with a dipole correction. Its k-mesh is 2×2 shifted for structures and 3×3 for energies, which are extrapolated from a Gaussian smearing of 0.2 eV. Each energy had a search for lower electronic states. rev-vdW-DF2's also tested for a magnet, and the other methods have spin only where it found one. Free molecules and solids were relaxed in rev-vdW-DF2 too, in cells and meshes of their own, and each method has one cutoff for them and the slab. Atoms count as bonded within 1.22 times the sum of their covalent radii plus 0.1 Å, and hollows of different stacking aren't told apart. Wavenumbers are with the slab held still, so by the reduced mass the stretch of a bond to one of its atoms is too low, by up to about half where that atom is much the lighter.", "search": "The learned potential PET-MAD relaxed 40 starts, which were made by docking it at random sites. It then tried 16 changes to the lowest. Another learned potential relaxed 48 more starts. DFT relaxed 3 of the proposed structures.", "known_errors": ["Against 9 binding energies of H, O and small molecules on Ru, Rh and Ir, derived from measurements, the mean absolute error was 0.33 eV (29% of the mean size) in rev-vdW-DF2, 0.49 (43%) in r²SCAN+rVV10, 0.33 (29%) in optB88-vdW and 0.29 (25%) in RPBE. In rev-vdW-DF2, all of them were too strong. RPBE's error is mostly that of NH₃ and two alkanes, which it binds too weakly or not at all. In rev-vdW-DF2, 7 differences between them of over 0.2 eV (0.61 on average) were 25% off, and 100% had the right sign. So rev-vdW-DF2 missed our pass mark (0.2 eV and 25%, with differences under 50% off and 85% right in sign). Trends between faces are barely tested. No measured case had a halogen, a precursor or a large ligand, or was on Mo or a compound.", "In all 26 whole reactions that were checked against tabulated enthalpies (of metal halides, carbonyls and RuO₄), all four methods put the way from the gaseous precursor to the film too far uphill, by a mean 1.6 to 1.9 eV a molecule (47% to 57% of the mean size). Their spread doesn't show this error, and how it's shared among the steps is unknown.", "A random 75 early fragments were searched again, about three times as hard and from another seed. In rev-vdW-DF2 that found a state over 0.1 eV lower (3% of a mean formation energy) in 6 of them, by at most 0.8 eV. The larger ones among them had had about 50 to 65 starts on PET-MAD, where later ones have 112."], "formation_energy_eV": {"reaction": "Co(solid) + HCl(g) → CoCl* + 0.5 H2(g)", "rev-vdW-DF2": -0.84, "optB88-vdW": -0.91, "RPBE": -0.59, "range": "0.32 eV, 41% of their mean size (0.07 eV without RPBE)", "signs": "agree"}, "in_rev-vdW-DF2": {"bonded": "Co to 3 Co and 2 Si; Cl to 1 Co", "bonds_to_the_slab_Å": {"Co1–Si(s)": [2.18, 2.22], "Co1–Co(s)": [2.48, 2.6, 2.72], "Cl2–Co(s)": [2.3]}, "own_bonds_Å": {"Co1–Cl2": 2.2}, "bader_charge_e": -0.57, "bader_charges_e": {"Co1": -0.05, "Cl2": -0.53}, "work_function_eV": {"clean": 4.79, "with_it": 4.97}, "d_band_centre_of_the_bonded_atoms_when_clean_eV": -1.15, "moment_of_the_cell_μB": 1.81, "largest_move_of_a_slab_atom_Å": 0.23, "wavenumbers_cm-1": "72 103 149 199 213 329", "poses_and_their_eV_above_it_on_the_structures_mesh": [["Co to 3 Co and 2 Si; Cl to 1 Co", 0.0], ["Co to 3 Co and 2 Si; Cl to 1 Co", 0.1]], "structure_Å": "Co1 0.00 0.00 1.12; Cl2 -0.81 -1.68 2.28; Co(s) -1.67 0.22 -0.87; Si(s) 0.51 -0.79 -0.84; Si(s) -0.05 1.97 0.10; Co(s) -1.03 -2.30 0.08; Co(s) 2.06 0.80 -0.01"}, "notes_on_the_results": {"doubts": ["It has a moment, but r²SCAN+rVV10 would make the whole slab a magnet. So that method ran without spin, and its energy includes rev-vdW-DF2's change with spin, of -0.07 eV.", "The solid metal has r²SCAN+rVV10's own change with spin, which is larger than rev-vdW-DF2's. So no energy against it is given in that method where the surface takes rev-vdW-DF2's."]}, "run_times": ["a search for a fragment's poses with the learned potential PET-MAD (98 atoms): 263 s on 16 vCPUs (AMD EPYC).", "relaxations with a learned potential, and not DFT (98 atoms): 7 s on one shared H100.", "rev-vdW-DF2 relaxation of a slab, 4 runs (96 to 98 atoms): 26 to 691 s each on 16 vCPUs (AMD EPYC, Intel Xeon).", "rev-vdW-DF2 single point on a slab, with a search for lower electronic states, 4 runs (96 to 98 atoms): 20 to 602 s each on 16 vCPUs (AMD EPYC).", "r²SCAN+rVV10 single point on a slab, with a search for lower electronic states, 2 runs (96 to 98 atoms): 140 to 280 s each on 16 vCPUs (AMD EPYC).", "optB88-vdW single point on a slab, with a search for lower electronic states, 2 runs (96 to 98 atoms): 38 to 1,625 s each on 16 vCPUs (AMD EPYC).", "RPBE single point on a slab, with a search for lower electronic states, 2 runs (96 to 98 atoms): 33 to 963 s each on 16 vCPUs (AMD EPYC).", "rev-vdW-DF2 force constants of an adsorbate by finite differences in the DFT code (98 atoms): 465 s on 16 vCPUs (AMD EPYC)."]}